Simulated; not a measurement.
{"formula": "Tl2UZrO6", "space_group": "Fm-3m", "property": "relaxed structure and formation energy", "method": {"name": "r²SCAN", "program": "dft", "known_error": "On compounds of Pa to Cm in our tests, with or without rVV10, it missed over 50 measured formation enthalpies by 0.07 to 0.08 eV per atom and 147 volumes by 2.2% on average. Its competing phases and elements may have used any of our builds. Put on one zero, their energies agreed within 0.13 meV per atom in nine of ten, but about one magnetic run in fifty ended in another state."}, "notes": ["A learned potential took the relaxation's first steps, and DFT finished it. No distortion of lower symmetry was looked for, except any that an order of spins or orbitals brings, so the crystal may be unstable against one.", "The values with spin–orbit coupling rest on a further run, with no atom moved. All the others leave it out. With Pa to Cm we haven't tested the coupling's effect on the formation energy against measurement, and it can differ much between functionals and between programs.", "The hull is built from a list of measured and predicted phases of these elements, in the same method. Most of those were relaxed by a learned potential and then loosely by DFT, which in a few left the potential's cell as it was.", "In our tests the cohesive energies of 22 transition metals missed by 0.4 eV per atom on average, and a compound carries its elements' errors in proportion.", "In our tests the cohesive energies of Th to Cm missed by up to 1 eV per atom.", "Without spin–orbit coupling, which lowers free atoms of Tl, Pb, Bi and Po, the cohesive energy is too high.", "Our list of phases has no other structure of this formula, so none was compared.", "Uranium has no stable isotope, so this crystal is radioactive.", "Where empty 5f levels set the gap, that in r²SCAN can be far narrower than a hybrid functional's, and we haven't tested it against measurement.", "With spin–orbit coupling a gap in r²SCAN is usually too narrow, so it needn't be nearer the real one than the gap without."], "structure": {"cell": {"a": 8.452}, "sites": [["Tl", "8c", 0.25, 0.25, 0.25], ["U", "4a", 0, 0, 0], ["Zr", "4b", 0.5, 0.5, 0.5], ["O", "24e", 0.2488, 0, 0]], "relaxed_in": "r²SCAN", "before_relaxation": {"source": "a calculated one from the Alexandria database", "space_group": "Fm-3m", "cell": {"a": 8.535}, "sites": [["Tl", "8c", 0.25, 0.25, 0.25], ["U", "4a", 0, 0, 0], ["Zr", "4b", 0.5, 0.5, 0.5], ["O", "24e", 0.248, 0, 0]]}}, "values": {"formation_energy_eV_per_atom": -2.662, "energy_above_hull_meV_per_atom": 51, "cohesive_energy_eV_per_atom": 5.9, "band_gap_eV": 0.93, "gap_is_direct": true, "least_direct_gap_eV": 0.93, "density_g_per_cm3": 9.18, "volume_Å3_per_atom": 15.09, "magnetic_order": "none", "formation_energy_with_spin_orbit_eV_per_atom": -2.653, "band_gap_with_spin_orbit_eV": 0.8, "least_direct_gap_with_spin_orbit_eV": 0.8, "dimensions_of_bonding": 3, "is_polar": false, "nearest_neighbours_Å": {"U–O": 2.1, "Zr–O": 2.12, "Tl–O": 2.99}, "neighbours": {"Tl": "12 O at 2.99 Å [TlO₁₂ cuboctahedron]", "U": "6 O at 2.10 Å [UO₆ octahedron]", "Zr": "6 O at 2.12 Å [ZrO₆ octahedron]", "O": "1 U at 2.10 Å, 1 Zr at 2.12 Å and 4 Tl at 2.99 Å"}, "shortest_distances_of_other_pairs_Å": {"Tl–U": 3.66, "Tl–Zr": 3.66}, "lowest_mixture_of_other_formulas": [{"formula": "Tl2UO4", "space_group": "Cmce", "share_of_atoms": 0.7, "formation_energy_eV_per_atom": -2.272, "structure_is_from": "our own calculations"}, {"formula": "ZrO2", "space_group": "P2_1/c", "share_of_atoms": 0.3, "formation_energy_eV_per_atom": -3.742, "structure_is_from": "the Materials Project"}], "energy_above_that_mixture_meV_per_atom": 51}, "notes_on_the_results": {"notes": ["Through its 12 O, Tl shares faces with 6 Tl, 4 U and 4 Zr, and corners with 12 Tl. Through its 6 O, U shares faces with 8 Tl, and corners with 6 Zr. Through its 6 O, Zr shares faces with 8 Tl, and corners with 6 U.", "The formation energy is relative to hcp Tl, α-U, ω-Zr (lower in r²SCAN than its usual form) and O₂ molecules.", "No moments survive from a start with parallel spins.", "The band gap is direct, at X.", "Spin–orbit coupling changes the gap by at most a third, and on average narrows the direct gaps by under a third of the least one, so the bands are taken not to be inverted by it."]}, "run_times": {"relaxation_and_ground_state": ["The learned potential PET-OMat, first guess at the structure, which DFT may not use (10 atoms): 7 s on 4 vCPUs (Intel Xeon).", "r²SCAN single point, 3 runs (10 atoms): from 7 s (7×7×7 k-mesh) to 14 s (4×4×4 k-mesh, spin-polarised) on 4 vCPUs (Intel Xeon), summing to 29 s.", "r²SCAN relaxation (10 atoms, 5×5×5 k-mesh, 4 steps): 16 s on 4 vCPUs (Intel Xeon).", "r²SCAN single point with band energies, 2 runs (10 atoms, 4×4×4 k-mesh): 11 s (bands at 12 k-points) and 13 s (bands at 33 k-points) on 4 vCPUs (Intel Xeon).", "r²SCAN+SOC single point with band energies (10 atoms, 4×4×4 k-mesh, bands at 6 k-points): 13 s on 4 vCPUs (Intel Xeon).", "r²SCAN+SOC single point with band energies (10 atoms, 4×4×4 k-mesh, with a search for the band edges over many further k-points): 7 s on 16 vCPUs (Intel Xeon).", "Together these used 7.8 vCPU-minutes."]}}